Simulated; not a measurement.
{"fragment": "CH3CCHC(CH3)O", "formula": "C5H7O", "face": "η₂-CuAl(001)", "about": "Part of a network of reactions for the thermal atomic layer deposition of CuAl on itself. The slab was cut from the crystal at rev-vdW-DF2's lattice (a = 12.064, b = 4.085, c = 6.914 Å), and is 11.3 Å thick, with its lowest 70% of atoms held and Al and Cu outermost. That cell is monoclinic, with β = 124.9°. In rev-vdW-DF2 it had the lowest surface energy of 43 endings of 6 low-index faces that aren't polar, each in its smallest cell, at chemical potentials midway between those of the film's equilibria with its two neighbouring solids. In rev-vdW-DF2's tests of this slab with Cl, CO and an adatom, a finer k-mesh than the energies' moved an energy of adsorption by up to 0.02 eV (1.6%), a wider cell (where the site was the same) by 0.01 eV (1.1%), and more held layers by 0.05 eV (3.6%), where the percentages are of those energies' mean size. The film is taken to be this form of the crystal, though it may grow in another, or be amorphous.", "method": "Plane-wave PAW DFT. rev-vdW-DF2 made the structures and vibrations, from starts that learned potentials proposed, and r²SCAN+rVV10, optB88-vdW and RPBE are single points on those structures. optB88-vdW is close kin to rev-vdW-DF2, so their agreement shows little, and RPBE has no dispersion, so it binds large fragments too weakly. A star marks what is adsorbed. Each fragment is alone in its cell on a clean face, where a film that grows is crowded and rough. Energies are electronic, with no zero-point energy unless they say so. The slab is Al60Cu55, with its lowest 80 atoms held, in a cell of 1.23 nm² by 30 Å, with a dipole correction. Its k-mesh is 2×2 shifted for structures and 3×3 shifted for energies, which are extrapolated from a Gaussian smearing of 0.2 eV. Each energy had a search for lower electronic states. rev-vdW-DF2's also tested for a magnet, and the other methods have spin only where it found one. Free molecules and solids were relaxed in rev-vdW-DF2 too, in cells and meshes of their own, and each method has one cutoff for them and the slab. Atoms count as bonded within 1.22 times the sum of their covalent radii plus 0.1 Å, and hollows of different stacking aren't told apart. Wavenumbers are with the slab held still, so by the reduced mass the stretch of a bond to one of its atoms is too low, by up to about half where that atom is much the lighter.", "search": "The learned potential PET-MAD relaxed 112 starts, which were made by docking it at random sites. It then tried 96 changes to the lowest. Another learned potential relaxed 144 more starts. DFT relaxed 5 of the proposed structures.", "known_errors": ["Against 9 binding energies of H, O and small molecules on Ru, Rh and Ir, derived from measurements, the mean absolute error was 0.33 eV (29% of the mean size) in rev-vdW-DF2, 0.49 (43%) in r²SCAN+rVV10, 0.33 (29%) in optB88-vdW and 0.29 (25%) in RPBE. In rev-vdW-DF2, all of them were too strong. RPBE's error is mostly that of NH₃ and two alkanes, which it binds too weakly or not at all. In rev-vdW-DF2, 7 differences between them of over 0.2 eV (0.61 on average) were 25% off, and 100% had the right sign. So rev-vdW-DF2 missed our pass mark (0.2 eV and 25%, with differences under 50% off and 85% right in sign). Trends between faces are barely tested. No measured case had a halogen, a precursor or a large ligand, or was on Mo or a compound.", "A random 75 early fragments were searched again, about three times as hard and from another seed. In rev-vdW-DF2 that found a state over 0.1 eV lower (3% of a mean formation energy) in 6 of them, by at most 0.8 eV. The larger ones among them had had about 50 to 65 starts on PET-MAD, where later ones have 112."], "formation_energy_eV": {"reaction": "5 CH4(g) + H2O(g) → CH3CCHC(CH3)O* + 7.5 H2(g)", "rev-vdW-DF2": 3.67, "r²SCAN+rVV10": 4.28, "optB88-vdW": 3.45, "RPBE": 5.46, "range": "2.01 eV, 48% of their mean size (0.83 eV without RPBE)", "signs": "agree"}, "in_rev-vdW-DF2": {"bonded": "C to 1 Al and 1 Cu; C to 1 Al; O to 1 Al", "bonds_to_the_slab_Å": {"C5–Al(s)": [1.97], "C5–Cu(s)": [2.17], "C6–Al(s)": [2.28], "O13–Al(s)": [1.83]}, "own_bonds_Å": {"C1–C5": 1.53, "C5–C6": 1.52, "C6–C8": 1.41, "C8–C9": 1.5, "C8–O13": 1.3}, "bader_charge_e": -1.78, "bader_charges_e": {"C1": 0.03, "C5": -0.81, "C6": -0.38, "C8": 0.66, "C9": 0.01, "O13": -1.34}, "work_function_eV": {"clean": 4.09, "with_it": 3.84}, "d_band_centre_of_the_bonded_atoms_when_clean_eV": -3.45, "largest_move_of_a_slab_atom_Å": 0.43, "poses_and_their_eV_above_it_on_the_structures_mesh": [["C to 1 Al and 1 Cu; C to 1 Al; O to 1 Al", 0.0], ["C to 1 Al and 1 Cu; C to 1 Al; O to 2 Al", 0.12], ["C to 2 Al; O to 1 Al", 0.17], ["C to 2 Al; C to 1 Al; O to 1 Al", 0.22], ["C to 1 Al; O to 1 Al", 0.3]], "structure_Å": "C1 0.00 0.00 2.81; H2 -0.16 0.77 3.59; H3 -0.96 -0.51 2.64; H4 0.70 -0.74 3.23; C5 0.54 0.64 1.52; C6 1.72 1.52 1.89; H7 1.43 2.40 2.49; C8 2.97 1.01 2.27; C9 3.90 1.75 3.18; H10 3.50 2.73 3.47; H11 4.88 1.88 2.70; H12 4.06 1.14 4.09; O13 3.43 -0.12 1.82; Cu(s) 0.45 -0.96 0.06; Al(s) -0.71 1.33 0.17; Al(s) 2.55 2.70 0.11; Al(s) 2.91 -0.83 0.22"}, "run_times": ["a search for a fragment's poses with the learned potential PET-MAD (128 atoms): 1,726 s on 16 vCPUs (Intel Xeon).", "relaxations with a learned potential, and not DFT (128 atoms): 21 s on one shared H100.", "rev-vdW-DF2 relaxation of a slab, 6 runs (115 to 128 atoms): 109 to 560 s each on 16 vCPUs (AMD EPYC, Intel Xeon).", "rev-vdW-DF2 single point on a slab, with a search for lower electronic states, 3 runs (115 to 128 atoms): 36 to 521 s each on 16 vCPUs (AMD EPYC, Intel Xeon).", "r²SCAN+rVV10 single point on a slab, with a search for lower electronic states, 2 runs (115 to 128 atoms): 228 to 528 s each on 16 vCPUs (AMD EPYC, Intel Xeon).", "optB88-vdW single point on a slab, with a search for lower electronic states, 2 runs (115 to 128 atoms): 120 to 135 s each on 16 vCPUs (AMD EPYC, Intel Xeon).", "RPBE single point on a slab, with a search for lower electronic states, 2 runs (115 to 128 atoms): 79 to 85 s each on 16 vCPUs (AMD EPYC).", "rev-vdW-DF2 force constants of an adsorbate by finite differences in the DFT code, 3 runs (128 atoms): 952 to 1,729 s each on 16 vCPUs (AMD EPYC, Intel Xeon)."]}